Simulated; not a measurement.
{"conductor": "Rh (fcc)", "boundary": "Σ5 (210)[001] symmetric tilt boundary", "disorientation_deg": 36.9, "guest": "Mo", "series": ["The resistance that guests add to the Σ5 (210)[001] symmetric tilt boundary of Rh (fcc)", "The resistance that Mo adds to conductors' grain boundaries"], "method": "Landauer transmission at zero bias between two semi-infinite perfect crystals, from plane-wave PAW DFT in our DFT code, in r²SCAN, PBEsol and LAK (the meta-GGA of Lebeda, Aschebrock and Kümmel), all on one structure. The junction's potential comes from a slab of 59 atoms, with about 15 Å or more of each crystal, k-points that span 38 Å or more, a Gaussian smearing of 0.1 eV and no search for lower electronic states. Each crystal's potential comes from a bulk run of its own. The plane waves fade out smoothly around 450 eV in r²SCAN, 360 eV in PBEsol and 570 eV in LAK. The conductance per area, G, is averaged over the electrons' energies at 300 K, with the atoms at rest, and is summed over 695 inequivalent k-points in r²SCAN, which the program refined. With G₁ and G₂ the perfect crystals' ballistic conductances, the specific resistance is 1/G − (1/G₁ + 1/G₂)/2, a formula that takes the arriving electrons' directions to be randomised. 1 fΩ m² is 10⁻¹⁵ Ω m². Those sizes and methods are of the cell with 6.19 guests per nm². The clean boundary has the same cutoffs, in its own repeat.", "structure_found_by": "The clean boundary is flat, ordered and at 0 K. 1,798 trials on interatomic potentials, ranked by the learned potential PET-MAD, proposed its forms. r²SCAN relaxed the best in a periodic bicrystal, whose boundaries are about 13 Å apart, and this is the lowest that ended soundly, or the simplest that ties with it. It was then set between two perfect crystals at r²SCAN's lattice, which were held at the offset of that bicrystal's grains, and r²SCAN relaxed the 20 Å between them again, in a slab with about 7 Å or more of each. At 1.24 guests per nm², a learned potential proposed the guest's sites, r²SCAN relaxed 7 of them, and the lowest sound one was taken. Each denser cell starts from that site in a smaller repeat, with no new search, so it needn't be the lowest form at its coverage, and whether it would form wasn't calculated. Every cell was relaxed as a bicrystal with guests at one of its two boundaries, whose grains could part and slide, and then between perfect crystals as the clean one was. The guests are an ordered array, and not a random one. The dilute guest had no moment over 0.1 μB, so no cell has spin.", "tests": "On 15 ordered grain boundaries in 11 conductors, 25 Å of each crystal in the slab changed the resistance by at most 0.5%. Relaxing a region about 10 Å thicker around each of those boundaries changed its resistance by at most 2%. As a second code, SIESTA with TBtrans repeated 200 of our smaller ordered boundaries in PBEsol, on the same structures and by the same formula. Of those, 95 had a guest, and 183 were drawn at random. It gave no result on 2 more. Our DFT code's whole resistance differed from SIESTA's by a median 1.3%, and by at most 20%. In seven null tests, in which the guest was the host's own atom in a shaken supercell, the resistance came within 1.5% of the clean boundary's, and our margin for a real change is twice that. Without the refined run, what the guests add in the main method moved by a median 0.2% of the clean boundary's resistance, and by at most 3%, in 51 cells of 19 cases. A null test at copper's coherent twin was then 3.6% off, so without that run the margin is 7% at a boundary that reflects under a tenth.", "lab_check": "We found no usable measurement of what a known amount of an impurity adds to a boundary's resistance. On elemental metals' clean boundaries this method missed its lab check, as in earlier studies, since real polycrystals resisted up to several times as much.", "the_dilute_site": {"about": "In r²SCAN, PBEsol and RPBE, on r²SCAN's structures, scaled to each method's lattice, at a fixed length and at 0 K. A negative energy favours the boundary over the guest's lowest site in the bulk. In 20 tests, twice the area moved such an energy by about 0.04 eV on average (3 to 6% of the mean size), and by 0.2 eV at most. The lab check above isn't of these energies.", "sort": "in place of Rh", "distance_from_the_boundary's_plane_A": 1.14, "segregation_energy_eV": {"r²SCAN": -0.07, "PBEsol": -0.05, "RPBE": -0.04}}, "by_coverage": [{"guests_per_nm2": 1.24, "guests'_spacing_along_their_rows_and_between_those_A": [8.5, 9.5], "doubts": ["Some of these results are doubtful; see the notes after them."], "results": {"r²SCAN": {"specific_resistance_fOhm_m2": 0.358, "conductance_per_fOhm_m2": 1.278, "perfect_crystal's_ballistic_conductance_per_fOhm_m2": 2.36, "percent_of_channels_reflected": 45.8, "program's_estimate_of_the_k_sum's_error_in_the_conductance_percent": 0.8}, "PBEsol": {"specific_resistance_fOhm_m2": 0.365, "conductance_per_fOhm_m2": 1.263, "perfect_crystal's_ballistic_conductance_per_fOhm_m2": 2.34, "percent_of_channels_reflected": 46.1, "program's_estimate_of_the_k_sum's_error_in_the_conductance_percent": 0.8}, "LAK": {"specific_resistance_fOhm_m2": 0.352, "conductance_per_fOhm_m2": 1.294, "perfect_crystal's_ballistic_conductance_per_fOhm_m2": 2.37, "percent_of_channels_reflected": 45.5, "program's_estimate_of_the_k_sum's_error_in_the_conductance_percent": 0.7}}, "clean_boundary's_specific_resistance_fOhm_m2": {"r²SCAN": 0.309, "PBEsol": 0.317, "LAK": 0.302}, "added_resistance_fOhm_m2": {"r²SCAN": 0.049, "PBEsol": 0.047, "LAK": 0.05}, "added_as_percent_of_the_clean": {"r²SCAN": 16, "PBEsol": 15, "LAK": 17}, "agreement": "All 3 methods with a value have it raise the resistance, by 15% to 17%.", "in_r²SCAN": {"guest's_neighbours_within_1.25_times_its_shortest_bonds_A": {"Rh": [2.33, 2.55, 2.55, 2.58, 2.6, 2.61, 2.61, 2.82, 2.84, 2.84]}, "widening_over_the_clean_boundary_A": 0.0, "grains'_slide_from_the_start_A": 0.06, "largest_change_in_a_distance_under_3.5_A_from_the_start_A": 0.04, "guest's_Bader_charge_e": 1.07}, "notes_on_the_results": {"doubts": ["In r²SCAN and PBEsol and LAK this cell or the clean one lacks the second, refined self-consistent run, so their difference is less sure.", "In the transmission's longer slab r²SCAN leaves a force of 0.10 eV/Å on a relaxed atom."]}}, {"guests_per_nm2": 3.1, "guests'_spacing_along_their_rows_and_between_those_A": [4.7, 6.9], "doubts": ["Some of these results are doubtful; see the notes after them."], "results": {"r²SCAN": {"specific_resistance_fOhm_m2": 0.443, "conductance_per_fOhm_m2": 1.152, "perfect_crystal's_ballistic_conductance_per_fOhm_m2": 2.36, "percent_of_channels_reflected": 51.1, "program's_estimate_of_the_k_sum's_error_in_the_conductance_percent": 0.8}, "PBEsol": {"specific_resistance_fOhm_m2": 0.449, "conductance_per_fOhm_m2": 1.142, "perfect_crystal's_ballistic_conductance_per_fOhm_m2": 2.34, "percent_of_channels_reflected": 51.2, "program's_estimate_of_the_k_sum's_error_in_the_conductance_percent": 0.8}, "LAK": {"specific_resistance_fOhm_m2": 0.437, "conductance_per_fOhm_m2": 1.165, "perfect_crystal's_ballistic_conductance_per_fOhm_m2": 2.37, "percent_of_channels_reflected": 50.9, "program's_estimate_of_the_k_sum's_error_in_the_conductance_percent": 0.8}}, "clean_boundary's_specific_resistance_fOhm_m2": {"r²SCAN": 0.309, "PBEsol": 0.317, "LAK": 0.302}, "added_resistance_fOhm_m2": {"r²SCAN": 0.134, "PBEsol": 0.131, "LAK": 0.135}, "added_as_percent_of_the_clean": {"r²SCAN": 44, "PBEsol": 41, "LAK": 45}, "agreement": "All 3 methods with a value have it raise the resistance, by 41% to 45%.", "in_r²SCAN": {"guest's_neighbours_within_1.25_times_its_shortest_bonds_A": {"Rh": [2.34, 2.55, 2.55, 2.58, 2.61, 2.62, 2.62, 2.8, 2.81, 2.82]}, "widening_over_the_clean_boundary_A": 0.01, "grains'_slide_from_the_start_A": 0.02, "largest_change_in_a_distance_under_3.5_A_from_the_start_A": 0.06, "guest's_Bader_charge_e": 1.06}, "notes_on_the_results": {"doubts": ["In r²SCAN and PBEsol and LAK this cell or the clean one lacks the second, refined self-consistent run, so their difference is less sure.", "In the transmission's longer slab r²SCAN leaves a force of 0.12 eV/Å on a relaxed atom."]}}, {"guests_per_nm2": 6.19, "guests'_spacing_along_their_rows_and_between_those_A": [3.8, 4.3], "doubts": ["Some of these results are doubtful; see the notes after them."], "results": {"r²SCAN": {"specific_resistance_fOhm_m2": 0.64, "conductance_per_fOhm_m2": 0.9395, "perfect_crystal's_ballistic_conductance_per_fOhm_m2": 2.36, "percent_of_channels_reflected": 60.1, "program's_estimate_of_the_k_sum's_error_in_the_conductance_percent": 0.8}, "PBEsol": {"specific_resistance_fOhm_m2": 0.625, "conductance_per_fOhm_m2": 0.9503, "perfect_crystal's_ballistic_conductance_per_fOhm_m2": 2.34, "percent_of_channels_reflected": 59.4, "program's_estimate_of_the_k_sum's_error_in_the_conductance_percent": 0.8}, "LAK": {"specific_resistance_fOhm_m2": 0.656, "conductance_per_fOhm_m2": 0.9283, "perfect_crystal's_ballistic_conductance_per_fOhm_m2": 2.38, "percent_of_channels_reflected": 60.9, "program's_estimate_of_the_k_sum's_error_in_the_conductance_percent": 0.8}}, "clean_boundary's_specific_resistance_fOhm_m2": {"r²SCAN": 0.309, "PBEsol": 0.317, "LAK": 0.302}, "added_resistance_fOhm_m2": {"r²SCAN": 0.331, "PBEsol": 0.308, "LAK": 0.355}, "added_as_percent_of_the_clean": {"r²SCAN": 107, "PBEsol": 97, "LAK": 118}, "agreement": "All 3 methods with a value have it raise the resistance, by 97% to 118%.", "in_r²SCAN": {"guest's_neighbours_within_1.25_times_its_shortest_bonds_A": {"Rh": [2.34, 2.55, 2.55, 2.58, 2.63, 2.63, 2.64, 2.75, 2.82, 2.82]}, "widening_over_the_clean_boundary_A": 0.02, "grains'_slide_from_the_start_A": 0.09, "largest_change_in_a_distance_under_3.5_A_from_the_start_A": 0.09, "guest's_Bader_charge_e": 1.05}, "notes_on_the_results": {"doubts": ["In r²SCAN and PBEsol and LAK this cell or the clean one lacks the second, refined self-consistent run, so their difference is less sure.", "In the transmission's longer slab r²SCAN leaves a force of 0.10 eV/Å on a relaxed atom."]}}], "the_boundary": {"about": "In r²SCAN, for the clean boundary in the periodic bicrystal. A bond joins atoms within 3.24 Å. An atom is disturbed if its neighbours lie, as a root mean square, over a tenth of the shortest bond from their places in either grain.", "lattice_constants_A": [3.801, 3.801, 3.801], "energy_J_m2": 1.457, "excess_volume_A3_per_A2": 0.38, "repeat's_area_A2": 16.1, "the_boundary's_plane_is": "no mirror or glide plane", "disturbed_atoms_per_nm2": 31.0, "net_bonds_missing_per_nm2": 18.6, "shortest_distances_A": {"bicrystal": {"Rh–Rh": 2.37}, "bulk": {"Rh–Rh": 2.69}}}, "structure_at_6.19_guests_per_nm2": {"guest's_place_among_the_atoms_between_counted_from_0": 12, "repeat_in_the_plane_A": [[3.8006, 0.0, 0.0], [-1.9003, 4.2492, 0.0]], "lower_crystal": {"fills_the_heights_below_A": 3.121, "vectors_A": [[-3.8006, 0.0, 0.0], [-1.9003, -4.2492, 0.0], [-1.9003, -1.6997, 0.8498]], "atoms_A": [["Rh", 0.953, 3.345, 6.945]]}, "atoms_between_A": [["Rh", 0.953, 1.649, 3.544], ["Rh", 0.953, 4.194, 4.398], ["Rh", -0.947, 2.491, 5.241], ["Rh", 0.953, 0.794, 6.098], ["Rh", 0.953, 3.348, 6.928], ["Rh", 2.853, 1.647, 7.795], ["Rh", -0.947, 4.199, 8.656], ["Rh", 0.953, 2.519, 9.452], ["Rh", 2.854, 0.777, 10.348], ["Rh", -0.947, 3.321, 11.234], ["Rh", 0.954, 1.595, 11.916], ["Rh", 0.954, 4.182, 13.116], ["Mo", 0.954, 1.682, 14.256], ["Rh", -0.946, 3.373, 14.913], ["Rh", 2.854, 0.853, 15.746], ["Rh", 0.954, 2.544, 16.685], ["Rh", -0.947, 4.211, 17.567], ["Rh", 2.854, 1.679, 18.374], ["Rh", 0.954, 3.391, 19.259], ["Rh", 0.954, 0.834, 20.088], ["Rh", -0.947, 2.535, 20.933], ["Rh", 0.954, 4.239, 21.786], ["Rh", 0.954, 1.688, 22.645]], "upper_crystal": {"fills_the_heights_above_A": 23.06, "vectors_A": [[3.8006, 0.0, 0.0], [1.9003, 4.2492, 0.0], [1.9003, 1.6997, 0.8498]], "atoms_A": [["Rh", 0.954, 0.83, 20.086]]}}, "run_times": ["r²SCAN relaxation between two leads, in our DFT code, 2 runs (39 atoms): 35 to 61 s each on 16 vCPUs (AMD EPYC).", "r²SCAN relaxation of a bicrystal and its third vector, in our DFT code (150 atoms): 331 s on 32 vCPUs (AMD EPYC).", "r²SCAN relaxation of a bicrystal and its third vector, in our DFT code (150 atoms): 17 s on one H200.", "r²SCAN relaxation between two leads, in our DFT code, 2 runs (78 to 195 atoms): 98 to 396 s each on 32 vCPUs (AMD EPYC).", "r²SCAN transmission in our DFT code (295 atoms): 444 s on one H100.", "PBEsol transmission in our DFT code (295 atoms): 360 s on one H100.", "LAK transmission in our DFT code (295 atoms): 550 s on one H100.", "r²SCAN transmission in our DFT code, 2 runs (59 atoms): 372 to 640 s each on 16 vCPUs (AMD EPYC).", "PBEsol transmission in our DFT code, 2 runs (59 atoms): 280 to 551 s each on 16 vCPUs (AMD EPYC).", "LAK transmission in our DFT code, 2 runs (59 atoms): 400 to 648 s each on 16 vCPUs (AMD EPYC).", "r²SCAN relaxation of a bicrystal and its third vector, in our DFT code, 4 runs (30 to 60 atoms): 33 to 123 s each on 16 vCPUs (AMD EPYC).", "r²SCAN transmission in our DFT code (118 atoms): 2,048 s on 32 vCPUs (Intel Xeon).", "PBEsol transmission in our DFT code (118 atoms): 3,021 s on 32 vCPUs (Intel Xeon).", "LAK transmission in our DFT code (118 atoms): 864 s on 32 vCPUs (AMD EPYC)."]}